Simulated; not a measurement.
{"formula": "Zr3ZnN", "space_group": "Cmcm", "property": "optical response and colour of a metal", "method": {"name": "r²SCAN", "program": "dft", "known_error": "In our tests on 21 metals, its reflectance near 633 nm missed the measured one by 4 percentage points in the median, but by 19 to 28 in copper, TiN and AuAl₂, and in an earlier test by 38 in VN."}, "notes": ["The spectrum is that of independent particles, without local fields or spin–orbit coupling. The free electrons' damping isn't calculated, but taken as 0.1 eV. The transitions between bands are smeared by 0.1 eV, and their lifetimes, which would smooth peaks and dips, are left out.", "A reflectance is a flat surface's at normal incidence, and the colour is that of its mirror reflection in daylight. They and ε are means over polarisations. The film is free-standing and has that mean ε, and the sunlight is AM1.5G. The sphere is far smaller than the wavelength, and a value for a range is a mean over photon energy.", "The lowest plasmon is taken as the first energy at which ε₁ rises through zero with an ε₂ under 2, or under 5 if that zero is sharp. The strongest peak of energy loss can lie far higher. Over 8 eV ε₁ often grazes zero, so the plasmon can be many eV wide, and another zero could have counted. Its energy hasn't been tested against measurement."], "values": {"unscreened_plasma_energy_of_free_electrons_eV": 3.29, "least_unscreened_plasma_energy_over_polarisations_eV": 1.85, "polarisation_of_plasmon_and_onset": "along a", "lowest_plasmon_eV": 15.74, "interband_onset_eV": null, "reflectance_percent": {"450 nm": 45, "550 nm": 52, "633 nm": 55, "650 nm": 55}, "permittivity_at_633_nm": {"ε1": -0.12, "ε2": 21}, "interband_ε2": {"0.5 eV": 40, "0.75 eV": 27, "1 eV": 26, "1.25 eV": 24, "1.5 eV": 21, "2 eV": 21, "3 eV": 11, "5 eV": 8.1}, "plasmonic_quality_−ε1/ε2_at_633_nm": 0.01, "colour_CIELAB": {"L*": 77, "a*": 1, "b*": 8, "C*": 8}, "sunlight_absorbed_by_an_opaque_piece_percent": 47, "daylight_through_a_10_nm_film_percent": 27, "width_of_hyperbolic_range_eV": 0.0, "absorption_of_a_small_sphere_in_water_um2_per_um3": {"400 to 700 nm": 18, "700 to 1350 nm": 5.4}, "mean_interband_ε2_from_800_to_2500_nm": 26}, "structure": {"cell": {"a": 3.352, "b": 11.491, "c": 8.885}, "sites": [["Zr", "4c", 0, 0.0499, 0.25], ["Zr", "8f", 0, 0.374, 0.0489], ["Zn", "4c", 0, 0.7442, 0.25], ["N", "4a", 0, 0, 0]], "relaxed_in": "r²SCAN", "starting_structure": "a calculated one from the Materials Project"}, "ground_state": {"method": "r²SCAN", "program": "dft", "energy_above_hull_meV_per_atom": 0, "magnetic_order": "none"}, "notes_on_the_results": {"notes": ["The free electrons' plasma energy is 3.29 eV (4.7 along a, 1.8 along b and 2.6 along c). The plasmon is given for light polarised along a, where the crystal conducts best. That polarisation's ε₁ first rises through zero at 1.33 eV, but with an ε₂ of 20 that is too damped to count as a plasmon. The lowest zero that is sharp, or has little loss, is the plasmon at 15.74 eV.", "For light polarised along a, the ε₂ of the transitions between bands is already over 1 at 0.3 eV, the lowest energy that is looked at, so no onset is given. A clear window, in which it stays under 1 just above the plasmon, is looked for only where the plasmon lies under 5 eV.", "At 633 nm, by axis, ε is −3.0 + 21i along a, 1.6 + 23i along b and 0.97 + 21i along c. Depending on the polarisation, it reflects 57% along a, 54% along b and 54% along c, a contrast of 3 points.", "The absorption of a small sphere of it in water has no strong, clear peak between 0.5 and 5 eV, but rises to 49 μm² per μm³ by 5 eV. The sphere's plasmon needs ε₁ near −3.5 and a small ε₂.", "From 6.42 eV to 7.51 eV, ε₁ is negative for one polarisation and positive for another, and that is the widest of several such stretches. But to count as hyperbolic it has to be larger in size than ε₂ in both, and no such range is 0.05 eV wide. Within that stretch it comes nearest at 6.59 eV, where ε is 0.84 + 5.6i along a, −0.50 + 6.9i along b and −0.92 + 6.1i along c."]}, "run_times": {"this_property": ["r²SCAN single point with independent-particle optics (10 atoms, 432 k-points, 81 empty bands): 33 min on 4 vCPUs (AMD EPYC)."]}}